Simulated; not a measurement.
{"formula": "Cu9O2(SeO3)4Cl6", "space_group": "C2/m", "property": "relaxed structure and formation energy", "method": {"name": "r²SCAN", "program": "dft", "known_error": "On oxides and halides in our tests, it missed measured formation enthalpies by 0.07 eV per atom and volumes by 1% on average. Its competing phases and elements may have used any of our builds. Put on one zero, their energies agreed within 0.13 meV per atom in nine of ten, but about one magnetic run in fifty ended in another state."}, "notes": ["The hull is built from a list of measured and predicted phases of these elements, in the same method. Most of those were relaxed by a learned potential and then loosely by DFT, which in a few left the potential's cell as it was.", "In our tests the cohesive energies of 22 transition metals missed by 0.4 eV per atom on average, and a compound carries its elements' errors in proportion.", "A label such as Cu1 counts that element's sites, in the structure's order.", "The formation energy is relative to fcc Cu, trigonal Se, Cl₂ molecules and O₂ molecules.", "r²SCAN binds monovalent Cu in oxides too weakly against divalent Cu and the metal, by about 0.1 eV for each Cu atom in our test against measurement. So it makes Cu₂O unstable against CuO and Cu, though the real one is stable. r²SCAN binds monovalent Cu in halides too weakly against divalent Cu and the metal, by 0.3 to 0.5 eV for each Cu atom in our tests against measurement. So it makes the real CuCl, CuBr and CuI unstable, and halides with less Cu too stable.", "Its gap is called direct or indirect in the zone of the magnetic cell, which is twice as large as the crystal's primitive cell and folds its bands.", "r²SCAN can choose the wrong magnetic order, or give one to a crystal that really has none."], "caution": "Some of these results are doubtful; see the notes after them.", "values": {"formation_energy_eV_per_atom": -0.783, "energy_above_hull_meV_per_atom": 4, "cohesive_energy_eV_per_atom": 3.59, "band_gap_eV": 0.58, "gap_is_direct": false, "least_direct_gap_eV": 0.62, "density_g_per_cm3": 4.16, "volume_Å3_per_atom": 16.02, "magnetic_order": "antiferromagnetic", "kind_of_order_is_decided_in_this_method": true, "net_moment_μB_per_formula_unit": 0.0, "dimensions_of_bonding": 3, "is_polar": false, "nearest_neighbours_Å": {"Se–O": 1.71, "Cu–O": 1.89, "Cu–Cl": 2.22}, "neighbours": {"Cu1": "2 O at 1.89 Å (180° apart) and 2 Cl at 2.34 Å [CuO₂Cl₂ square, angles 83 to 97°]", "Cu2": "4 O (2 at 1.92 and 2 at 2.00 Å) and 2 Cl at 2.78 Å [CuO₄Cl₂ octahedron, uneven bonds, angles 81 to 99°]", "Cu3": "4 O (3 at 1.97 and 1 at 2.10 Å) and 1 Cl at 2.29 Å", "Cu4": "2 O at 1.96 Å (158° apart) and 3 Cl (1 at 2.22, 1 at 2.26 and 1 at 3.21 Å)", "Cu5": "5 O at 1.90 to 2.19 Å, 3 Cu at 3.17 Å and 2 Cl at 3.18 Å", "Se1 and Se2": "3 O at 1.71 to 1.72 Å [SeO₃ trigonal pyramid]", "Cl1": "3 Cu (1 at 2.29, 1 at 2.34 and 1 at 3.21 Å, the nearest two 89° apart)", "Cl2": "5 Cu (1 at 2.26, 2 at 2.78 and 2 at 3.18 Å)", "Cl3": "1 Cu at 2.22 Å", "O1, O3 and O4": "1 Se at 1.71 Å and 2 Cu at 1.89 to 2.10 Å", "O2": "4 Cu (1 at 1.90, 2 at 1.92 and 1 at 1.97 Å)", "O5": "1 Se at 1.72 Å and 2 Cu at 1.96 and 2.19 Å"}, "shortest_distances_of_other_pairs_Å": {"Cu–Cu": 2.92, "Cu–Se": 3.02}, "lowest_mixture_of_other_formulas": [{"formula": "Cu5O2(SeO3)2Cl2", "space_group": "P2_1/c", "share_of_atoms": 0.515, "formation_energy_eV_per_atom": -0.794, "structure_is_from": "the Materials Project"}, {"formula": "Cu5(SeO3)4Cl2", "space_group": "P2_1/c", "share_of_atoms": 0.348, "formation_energy_eV_per_atom": -0.788, "structure_is_from": "the Materials Project"}, {"formula": "CuCl2", "space_group": "C2/m", "share_of_atoms": 0.136, "formation_energy_eV_per_atom": -0.755, "structure_is_from": "the Materials Project"}], "energy_above_that_mixture_meV_per_atom": 4}, "measured": ["Measured at an unlisted temperature: a = 15.017 Å, b = 6.262 Å, c = 12.999 Å and β = 119.75° (Zeitschrift für Kristallographie, 1998; COD 9011517). The relaxed volume is 0.4% smaller. In the measured cell, the relaxed fractional coordinates put every atom within 0.10 Å of its measured place.", "Measured: volume 16.08 Å³/atom (diffraction)."], "structure": {"cell": {"a": 14.98, "b": 6.274, "c": 12.975, "beta": 119.9}, "sites": [["Cu", "2a", 0, 0, 0], ["Cu", "4f", 0.25, 0.25, 0.5], ["Cu", "4i", 0.1169, 0, 0.288], ["Cu", "4i", 0.2143, 0, 0.7639], ["Cu", "4i", 0.3802, 0, 0.4069], ["Se", "4i", 0.2485, 0, 0.1389], ["Se", "4i", 0.4619, 0, 0.7003], ["Cl", "4i", 0.0524, 0, 0.8578], ["Cl", "4i", 0.1316, 0, 0.563], ["Cl", "4i", 0.3481, 0, 0.9473], ["O", "4i", 0.1326, 0, 0.1356], ["O", "4i", 0.2595, 0, 0.4208], ["O", "4i", 0.4837, 0, 0.5825], ["O", "8j", 0.1254, 0.2975, 0.3407], ["O", "8j", 0.187, 0.3064, 0.7554]], "relaxed_in": "r²SCAN", "before_relaxation": {"source": "a measured one from the Crystallography Open Database", "space_group": "C2/m", "cell": {"a": 15.017, "b": 6.262, "c": 12.999, "beta": 119.75}, "sites": [["Cu", "2a", 0, 0, 0], ["Cu", "4f", 0.25, 0.25, 0.5], ["Cu", "4i", 0.1208, 0, 0.2841], ["Cu", "4i", 0.2165, 0, 0.7691], ["Cu", "4i", 0.3814, 0, 0.4073], ["Se", "4i", 0.2484, 0, 0.137], ["Se", "4i", 0.4616, 0, 0.6988], ["Cl", "4i", 0.054, 0, 0.8608], ["Cl", "4i", 0.1312, 0, 0.5675], ["Cl", "4i", 0.3516, 0, 0.9484], ["O", "4i", 0.1336, 0, 0.135], ["O", "4i", 0.2619, 0, 0.422], ["O", "4i", 0.485, 0, 0.583], ["O", "8j", 0.1239, 0.2967, 0.3409], ["O", "8j", 0.1885, 0.307, 0.7598]]}}, "notes_on_the_results": {"notes": ["DFT reaches this structure both by itself and after a learned potential has taken the relaxation's first steps. No distortion of lower symmetry was looked for, except any that an order of spins or orbitals brings, so the crystal may be unstable against one.", "Through its 1 to 3 Cl and 2 to 5 O, each Cu shares edges with 2 to 6 Cu and 0 to 1 Se, and corners with 2 to 5 Cu and 2 to 3 Se. Through its 3 O, Se1 shares an edge with 1 Cu, and corners with 4 Cu. Through its 3 O, Se2 shares corners with 6 Cu.", "Another structure of this formula, a measured one (COD 1525615) in space group P2_1/c, lies 2 meV per atom below the crystal, which counts as a tie, and has nearly the same volume.", "The relaxed crystal is itself among the listed phases, one from the Materials Project, and the Materials Project or the COD lists a sample in its space group.", "Without a U, the gap in r²SCAN of a compound with moments on an open d shell can be several times too narrow."]}, "run_times": {"relaxation_and_ground_state": ["The learned potential PET-MAD, first guess at the structure, which DFT may not use (33 atoms): 16 s on 4 vCPUs (AMD EPYC).", "r²SCAN single point, 79 runs: from 16 s (33 atoms, 24 k-points, spin-polarised) to 91 s (33 atoms, 96 k-points, spin-polarised) on 16 vCPUs, summing to 43 min.", "r²SCAN relaxation, 5 runs (spin-polarised): from 30 s (33 atoms, 24 k-points, 6 steps) to 82 s (33 atoms, 50 k-points, 5 steps) on 16 vCPUs (AMD EPYC), summing to 4.8 min.", "r²SCAN single point with band energies, 2 runs (66 atoms, 48 k-points, spin-polarised): 2.7 min (bands at 36 k-points) and 3.3 min (bands at 64 k-points) on 16 vCPUs (AMD EPYC).", "Together these used 14 vCPU-hours."]}}